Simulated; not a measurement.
{"formula": "Zn2V2O7", "space_group": "C2/c", "property": "point defect", "of": {"defect": "interstitial H"}, "method": {"name": "r²SCAN supercell at one k-point, searched from several starting structures in PBEsol, corrected for its size, and set against HSE06's band edges", "program": "VASP 6.6.1, with our DFT code for the band edges and the permittivity, our DFT code for the search for higher spins, and pydefect 0.10.1 for the correction", "known_error": "This sort of defect wasn't checked systematically, but donors' levels deeper than 0.1 eV were 0.4 eV from measured ones on average, and anion vacancies' 0.6 eV; formation energies were 0.5 eV off for Schottky and Frenkel pairs, nearly all in halides, and a like calculation of neutral oxygen vacancies was 0.8 eV off."}, "notes": ["Charges from +1 to −1 were calculated, in a supercell of 88 atoms whose images lie 10.1 Å apart. There, at one mean-value k-point, away from Γ, VASP relaxed eleven defect structures with PBEsol, and then, with r²SCAN, the best at each charge that the defect held. A relaxation stops, often at its first step in the second functional, once it is predicted to gain under 4 meV more in the first or 8 meV in the second, and that gain is counted. One that runs out of steps may have up to 50 meV left. The size correction (after Kumagai and Oba) uses a static permittivity of 8.7 to 10.6 by axis.", "Only its likeliest places were calculated, so a lower one may have been missed. Only the nearest neighbours are listed, so longer bonds may be left out. In such a compound of V, HSE06's gap may be too wide as well as too narrow, and the levels' depths err with it. The edges' error also passes into the formation energies of charged states, and of those with a shallow or localised carrier.", "The remaining notes are on the crystal's structure and ground state.", "In our tests on thirteen oxides of pentavalent V, the gap in r²SCAN was from 13% narrower than the measured one to 30% wider, and more often wider."], "structure": {"cell": {"a": 7.47, "b": 8.262, "c": 10.1, "beta": 111.62}, "sites": [["Zn", "8f", 0.1773, 0.0744, 0.4791], ["V", "8f", 0.2436, 0.255, 0.7936], ["O", "4e", 0, 0.6879, 0.25], ["O", "8f", 0.1108, 0.096, 0.105], ["O", "8f", 0.2156, 0.2703, 0.3618], ["O", "8f", 0.2169, 0.4163, 0.1143]], "relaxed_in": "r²SCAN", "starting_structure": "a calculated one from the Materials Project"}, "values": {"host_band_gap_eV": 4.04, "stable_charges": null, "transition_levels": [{"charges": "+1/0", "above_valence_band_eV": 2.73, "below_conduction_band_eV": 1.3}], "formation_energy_with_fermi_level_at_valence_band_top_eV": {"+1": -2.08, "0": 0.65}, "formation_energy_with_fermi_level_in_mid_gap_eV": -0.07, "growth_for_these_energies": {"favours_the_defect": "most", "chemical_potentials_from_elements_at_0_K_eV": {"H": -0.71}, "in_equilibrium_with": ["H₂ gas at 1000 K and 1 bar"]}, "unpaired_electrons": {"+1": 0, "0": 1}, "capture_of_a_carrier": {"charge_before": 0, "captures": "hole", "zero_phonon_line_eV": 2.73, "relaxation_energy_eV": null, "mean_phonon_energy_meV": null, "huang_rhys_factor": null, "classical_barrier_to_nonradiative_capture_eV": null, "emission_peak_if_radiative_eV": null, "emission_width_at_300_K_eV": null}}, "ground_state": {"method": "r²SCAN", "program": "our DFT code", "energy_above_hull_meV_per_atom": 0, "magnetic_order": "none"}, "notes_on_the_results": {"notes": ["Aligned by the mean electrostatic potential, HSE06's valence-band top lies 0.78 eV below r²SCAN's, and its conduction-band bottom 0.50 eV above r²SCAN's, whose gap is 2.76 eV with the supercell's settings. Unless it is said below, a deep level stays put while those edges move, so its depth changes by that edge's shift.", "At a charge of +1, it has 1 O at 0.97 Å. At a charge of 0, with one unpaired electron and 72% of the atoms' spin on one V, it has 1 O at 0.97 Å.", "Where a closed shell's last filled and first empty orbitals lay close in energy and were at least partly localised, our DFT code relaxed it in r²SCAN both without spin and as a triplet. For the charge of −1, where they lay 0.06 eV apart, the triplet puts an electron into the conduction band, and so isn't counted as a state of the defect; its total energy is 0.43 eV lower than the closed shell's. With the true, wider gap the defect might hold such a triplet, so the spin at −1 is unsure in r²SCAN. No state with opposed spins and no net moment was sought.", "For the charge of −1 the higher spin is passed over only for how its spread carriers are counted. With the true, wider gap the defect might hold them otherwise than in r²SCAN, and that spin might then be the lower. So the energy at a charge of −1 turns on that, and isn't settled. That leaves the list of stable charges unsettled.", "At a charge of 0 the defect can capture a hole from the valence-band top, which frees 2.73 eV. The energy that the atoms then give to phonons is too sensitive to the small forces that were left on the initial structure, so it isn't given, and nor is what follows from it. Any error in HSE06's gap passes into these energies.", "In r²SCAN the lowest state at a charge of −1 came from the proton's own structure, and lies 0.33 eV below the best from the other starting structures. From +1 to that state the H stays bonded to O, and the highest filled orbital then has its largest share, 28%, on one V.", "This method gives each carrier all of its band edge's move from r²SCAN to HSE06, or none of it, though a carrier may really take a part. Carriers in a wide orbital are given all of it, which raises the calculated state by 1.0 eV at a charge of −1, and may be too much. So the energy at a charge of −1 turns on that, and isn't settled.", "These numbers aren't settled, and are only for information. The charges that came out stable are +1 and 0. With the Fermi level at the valence-band top, the formation energy came out at 5.60 eV at a charge of −1.", "H₂ is taken as no richer than at 1000 K and 1 bar, and all else is at 0 K. Steam and hydrogen's other gaseous compounds are counted only as solids at 0 K, so in a crystal that hydrogen reduces easily the true formation energy is higher. With the Fermi level less than 2.08 eV above the valence-band top its energy is below zero, so it would form until it had pushed the Fermi level back."]}, "run_times": {"this_property": ["Our DFT code, r²SCAN single point (22 atoms, 30 k-points): 11 s on 4 vCPUs (AMD EPYC).", "Our DFT code, HSE06 single point with band energies (22 atoms, 30 k-points, bands at 2 k-points): 1.9 min on 16 vCPUs (AMD EPYC).", "Our DFT code, r²SCAN single point with band energies (22 atoms, 75 k-points, bands at 4 k-points): 13 s on 4 vCPUs (AMD EPYC).", "Our DFT code, r²SCAN DFPT Γ-point phonons, permittivity and Born charges with their ground state (22 atoms, 48 k-points, further k-points of its own for the field's response): 45 s on 16 vCPUs (AMD EPYC).", "pydefect, finite-size charge corrections, 15 runs: 2 to 3 s each on 4 vCPUs, summing to 32 s.", "Our DFT code, r²SCAN relaxation of a supercell's atoms, to compare its spins, 2 runs (89 atoms, 1 k-point, 4 steps): 2.5 min and 4.8 min (spin-polarised) on 4 vCPUs (Intel Xeon).", "Its runs, timed or not, include those on the perfect crystal, and any on an element, but not those behind its hull of competing phases."]}}